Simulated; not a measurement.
{"formula": "CuFe2S3", "space_group": "Pnma", "property": "the elastic constants, and the bulk, shear and Young's moduli", "method": {"name": "small strains, starting from the crystal as relaxed in vdW-DF-cx", "program": "VASP 6.6.1", "run_in": "vdW-DF-cx", "as_run": ["VASP strained the relaxed crystal, in vdW-DF-cx."], "in_general": "The cell is strained slightly along each independent direction, its atoms are relaxed, and the elastic constants are read from the stresses, in the ground state's own method and magnetic order. The moduli are Hill's means for a dense polycrystal at 0 K. They say how a perfect crystal gives at first, and nothing of when it yields or breaks. Our DFT code, VASP or ABINIT gives the forces and stresses, and our own scripts fit the constants to them. Outside our DFT code they also relax the atoms, and they correct VASP's stress for its cutoff."}, "notes": ["VASP strained the relaxed crystal, in vdW-DF-cx."], "structure": {"cell": {"a": 6.173, "b": 10.755, "c": 6.225}, "sites": [["Cu", "4c", 0.115, 0.25, 0.0736], ["Fe", "8d", 0.1265, 0.0859, 0.5808], ["S", "4c", 0.2506, 0.25, 0.4106], ["S", "8d", 0.2342, 0.5824, 0.4036]], "relaxed_in": "vdW-DF-cx", "starting_structure": "a measured one from the Crystallography Open Database"}, "values": {"bulk_modulus_in_GPa": null, "shear_modulus_in_GPa": null, "Young's_modulus_in_GPa": null}, "notes_on_the_results": {"notes": ["Stiffness: no result. A strained cell's calculation didn't finish."]}, "run_times": {"this_calculation": ["The learned potential PET-OMat, finite-difference Hessian to precondition DFT's relaxation, 6 runs (24 atoms): 11 to 12 s each on 4 vCPUs (AMD EPYC), summing to 71 s.", "VASP, vdW-DF-cx relaxation in a fixed cell for the elastic constants, 4 runs (24 atoms, 540 k-points, spin-polarised): from 4.3 h (4 steps) to 7.6 h (7 steps) on 32 vCPUs, summing to 25 h.", "VASP, vdW-DF-cx relaxation in a fixed cell for the elastic constants, unfinished (24 atoms, 540 k-points, spin-polarised): 5.0 h on 32 vCPUs (AMD EPYC).", "Together these used 974 vCPU-hours."]}}